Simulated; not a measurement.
{"formula": "Si3N4", "space_group": "P31c", "property": "point defect", "of": {"defect": "S on N's site", "site": ["N", "6c", 0.0034, 0.6852, 0.0386]}, "method": {"name": "HSE06 supercell at one k-point, with the atoms relaxed from where r²SCAN left them after a search in PBEsol, and corrected for its size, with r²SCAN's changes of energy in a larger supercell of 168 atoms", "program": "VASP 6.6.1, with our DFT code for the band gap and the permittivities, and pydefect 0.10.1 for the correction", "known_error": "Twenty donors' levels were 0.13 eV from measured ones on average, but the eight deeper than 0.1 eV were 0.3 off and the worst 1.2; those tests had no larger supercell and no relaxation in the hybrid."}, "notes": ["Only the nearest neighbours are listed, so longer bonds may be left out. An element's sites are numbered in the order in which the structure lists them.", "The remaining notes are on the crystal's structure and ground state.", "The gap in r²SCAN is typically 20 to 30% too narrow, by our tests."], "caution": "Some of these results are doubtful; see the notes after them.", "values": {"host_band_gap_eV": 6.13, "stable_charges": [1, -1, -2, -3], "transition_levels": [{"charges": "+1/-1", "above_valence_band_eV": 4.42, "below_conduction_band_eV": 1.71}, {"charges": "-1/-2", "above_valence_band_eV": 4.87, "below_conduction_band_eV": 1.27}, {"charges": "-2/-3", "above_valence_band_eV": 5.1, "below_conduction_band_eV": 1.03}]}, "structure": {"cell": {"a": 7.752, "c": 5.62}, "sites": [["Si", "6c", 0.082, 0.5125, 0], ["Si", "6c", 0.0863, 0.8329, 0.2921], ["N", "2a", 0, 0, 0.2927], ["N", "2b", "1/3", "2/3", 0.9444], ["N", "6c", 0.0034, 0.6852, 0.0386], ["N", "6c", 0.0455, 0.3902, 0.2727]], "relaxed_in": "r²SCAN", "starting_structure": "a calculated one from the Materials Project"}, "ground_state": {"method": "r²SCAN", "program": "our DFT code", "energy_above_hull_meV_per_atom": 0, "magnetic_order": "none"}, "notes_on_the_results": {"notes": ["Charges from +1 to −3 were calculated, in a supercell of 84 atoms whose images lie 9.6 Å apart. There, at one mean-value k-point, away from Γ, VASP relaxed 49 defect structures with PBEsol, and then, with r²SCAN, the best at each charge that the defect held. A relaxation stops, often at its first step in the second functional, once it is predicted to gain under 4 meV more in the first or 8 meV in the second, and that gain is counted. One that runs out of steps may have up to 50 meV left. The size correction (after Kumagai and Oba) uses a static permittivity of 7.6 to 7.8 by axis. Each of three sites of N had its own search through the charges. The numbers here are for the site N3, on which the defect costs least in r²SCAN, to within 0.05 eV, at a charge of −1. Of the four sites that N has, only three were calculated.", "VASP then relaxed the perfect cell and five of the defect's structures in HSE06, on the same lattice. The perfect cell's atoms moved by up to 0.01 Å, which gained 0.00 eV, and the defect's structures were given the same moves beforehand. The valence-band top is the perfect cell's highest level, moved by r²SCAN's step from its k-point to the true top, and the gap of 6.1 eV is HSE06's by our DFT code.", "With r²SCAN, VASP also relaxed the states that are stable or nearly so in a larger supercell, of 168 atoms whose images lie 13.4 Å apart, and corrected them likewise. That changed their energies by −0.04 eV at +1, −0.01 eV at 0, +0.06 eV at −1, +0.02 eV at −2 and −0.02 eV at −3. HSE06 wasn't run in that cell, and its energies at those charges are given the same changes.", "As the Fermi level rises through the gap, the defect's charge goes from +1 to −1, then −2, then −3. (+1/−1) lies 4.42 eV above the valence-band top and 1.71 eV below the conduction-band bottom. It takes more than one electron at once (negative U), and there the charge 0 lies 0.37 eV higher. (−1/−2) lies 4.87 eV above the valence-band top and 1.27 eV below the conduction-band bottom. (−2/−3) lies 5.10 eV above the valence-band top and 1.03 eV below the conduction-band bottom.", "Counting from the valence-band top, the study from r²SCAN's energies, in the same gap, has (+1/−1) at 4.47 eV; (−1/−2) at 4.83 eV; (−2/−3) at 5.21 eV.", "At a charge of +1, it has 3 Si at 2.10 to 2.14 Å, where N had 3 Si at 1.73 Å, and lies 0.5 Å off the site. At a charge of −1, it has 2 Si at 2.09 to 2.12 Å, where N had 3 Si at 1.73 Å, and lies 1.5 Å off the site. At a charge of −2, with one unpaired electron and 62% of the atoms' spin on two Si and one S, it has 2 Si at 2.13 to 2.19 Å, where N had 3 Si at 1.73 Å, and lies 1.8 Å off the site. At a charge of −3, it has 3 Si at 2.22 to 2.68 Å and 2 N at 2.67 to 2.69 Å, where N had 3 Si at 1.73 Å and 1 N at 2.89 Å, and lies 1.9 Å off the site.", "The defect's own relaxation in HSE06 gained 0.01 eV at +1, 0.01 eV at 0, 0.01 eV at −1, 0.00 eV at −2 and 0.02 eV at −3.", "The following capture's numbers are only for information, and aren't settled, since one of its two states isn't counted as stable. At a charge of −1 the defect can capture a hole from the valence-band top, which frees 4.05 eV. The atoms then move, by 4.1 amu^½ Å in mass-weighted distance, and give 1.74 eV to phonons, so the emission peaks at 2.31 eV. Of that relaxation, 0.24 eV is the correction for the cell's size, mostly for the ions' polarisation beyond it. The motion and its forces are only those within the cell. By the forces that set off that motion, the phonons' mean energy is 57 meV, and so the Huang–Rhys factor is 31. That makes the band 0.74 eV wide at half its height in the cold, and 0.83 eV at 300 K. The two states' parabolas cross 0.77 eV up, which is the classical barrier to capture without light. Any error in HSE06's gap passes into these energies. This capture is at the level (0/−1), 4.05 eV above the valence-band top and 2.08 eV below the conduction-band bottom. That isn't among the levels above, since the state at a charge of 0 misses being stable by 0.37 eV where it comes nearest. In that state, with one unpaired electron and 62% of the atoms' spin on one Si and one S, it has 3 Si at 2.09 to 2.36 Å, where N had 3 Si at 1.73 Å, and lies 1.0 Å off the site.", "The levels on the other sites are only for information, and are from r²SCAN's energies in the first supercell, counted from HSE06's valence-band top. On N4 it costs 0.05 eV less in mid-gap, and has (+1/−1) at 4.55 eV; (−1/−2) at 4.75 eV; (−2/−3) at 5.00 eV. On N1 it costs 0.60 eV more in mid-gap, and has (+1/−1) at 4.79 eV.", "The charge −2 is stable by only 0.11 eV, which is within this method's error, so it may not be stable at all. HSE06 often makes so wide a gap too narrow, by a few tenths of an eV or, in the widest, by over 2 eV, so levels may lie further from one edge or both than is given, and one just inside the true gap may be missed.", "Another form of this crystal is 3 meV per atom lower, so this one may be unstable to a distortion that this supercell can't hold."]}, "run_times": {"this_property": ["Our DFT code, r²SCAN single point (28 atoms, 36 k-points): 8 s on 4 vCPUs (AMD EPYC).", "Our DFT code, HSE06 single point with band energies (28 atoms, 24 k-points, bands at 1 k-point): 51 s on 16 vCPUs (AMD EPYC).", "Our DFT code, r²SCAN single point with band energies (28 atoms, 80 k-points, bands at 4 k-points): 10 s on 4 vCPUs (AMD EPYC).", "Our DFT code, r²SCAN DFPT Γ-point phonons, permittivity and Born charges with their ground state (28 atoms, 36 k-points, 36-point k-mesh for the density and further k-points of its own for the field's response): 52 s on 16 vCPUs (AMD EPYC).", "pydefect, finite-size charge corrections, 59 runs: 2 to 3 s each on 4 vCPUs (AMD EPYC), summing to 2.0 min.", "Its runs, timed or not, include those on the perfect crystal, and the semilocal search for the defect's structures."]}}